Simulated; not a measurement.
{"formula": "Dy3ReO7", "space_group": "C222_1", "property": "electric field gradients and quadrupole couplings", "method": {"name": "r²SCAN", "program": "our DFT code", "known_error": "In our tests on 74 crystals, none a known magnet or with a U, 83 quadrupole couplings lay typically 10% from the measured ones, but small ones can be far off, and in four salts with nearly degenerate d orbitals Fe's Mössbauer splittings were mostly 1.6 to 3 times too large."}, "notes": ["The gradients are for atoms at rest. Vzz is the tensor's principal value of largest size. A coupling is the size of eQVzz/h, for the isotope's tabulated quadrupole moment Q (Stone, IAEA, INDC(NDS)-0833, 2021). A site's number counts its element's sites in the structure's order. The gradients are calculated with harder PAW data than usual, which can change the gradients at elements other than Re by about a tenth.", "Spin–orbit coupling is left out, which can move the gradients at and beside Re. In our tests it moved some heavy elements' by next to nothing, and Bi's in Bi₂Se₃ by over half.", "The gradients are those of the magnetic state, whose order, uneven filling of the orbitals or slight distortion can give a site a gradient or an asymmetry that the structure's symmetry forbids. Where it makes a site's atoms differ, the largest is given. An NQR line leaves out the hyperfine field of that order, which would split it.", "Any hyperfine field from the 4f moments of Dy is left out.", "The remaining notes are on the crystal's structure and ground state.", "Dy is calculated as trivalent, with its 4f electrons held in the core, so their moment and levels are left out. Its PAW file is pslibrary's, regenerated with an added f projector that was set by agreement with VASP.", "r²SCAN can choose the wrong magnetic order, or give one to a crystal that really has none."], "caution": "Some of these results are doubtful; see the notes after them.", "values": {"sites": {"Dy1": {"Vzz_1e21_V_per_m2": null}, "Dy2": {"Vzz_1e21_V_per_m2": null}, "Re": {"Vzz_1e21_V_per_m2": -14.9, "asymmetry": 0.88, "Vzz_axis": "towards a neighbouring O", "isotope": "187Re", "quadrupole_coupling_size_MHz": 697, "highest_NQR_line_MHz": 188}, "O1": {"Vzz_1e21_V_per_m2": 1.2, "asymmetry": 0.02, "isotope": "17O", "quadrupole_coupling_size_MHz": 0.743, "highest_NQR_line_MHz": 0.223}, "O2": {"Vzz_1e21_V_per_m2": 5.27, "asymmetry": 0.7, "isotope": "17O", "quadrupole_coupling_size_MHz": 3.26, "highest_NQR_line_MHz": 0.908}, "O3": {"Vzz_1e21_V_per_m2": 2.48, "asymmetry": 0.71, "isotope": "17O", "quadrupole_coupling_size_MHz": 1.54, "highest_NQR_line_MHz": 0.426}, "O4": {"Vzz_1e21_V_per_m2": -4.27, "asymmetry": 0.55, "isotope": "17O", "quadrupole_coupling_size_MHz": 2.64, "highest_NQR_line_MHz": 0.754}, "O5": {"Vzz_1e21_V_per_m2": 3.14, "asymmetry": 0.99, "isotope": "17O", "quadrupole_coupling_size_MHz": 1.95, "highest_NQR_line_MHz": 0.516}}}, "structure": {"cell": {"a": 7.481, "b": 10.454, "c": 7.38}, "sites": [["Dy", "4a", 0.0397, 0, 0], ["Dy", "8c", 0.2316, 0.2681, 0.7576], ["Re", "4a", 0.5021, 0, 0], ["O", "4b", 0, 0.1302, 0.25], ["O", "4b", 0, 0.574, 0.25], ["O", "4b", 0, 0.8635, 0.25], ["O", "8c", 0.174, 0.3703, 0.0391], ["O", "8c", 0.2034, 0.378, 0.4764]], "relaxed_in": "r²SCAN", "starting_structure": "a calculated one from the Materials Project"}, "ground_state": {"method": "r²SCAN", "program": "our DFT code", "energy_above_hull_meV_per_atom": 25, "magnetic_order_without_4f_moments": "antiferromagnetic"}, "notes_on_the_results": {"notes": ["In 10²¹ V/m², Vzz comes out as +24.9 (asymmetry 0.61) at Dy1 and −13.7 (asymmetry 0.54) at Dy2. That isn't given as a value, since the 4f electrons are frozen as a round shell, which leaves out their own gradient.", "By Löwdin's projections, Re's d orbitals hold 4.76 electrons, and dxy + dx²−y² − (dxz + dyz)/2 − dz² is −0.36, with z along the axis of Vzz. These counts move charge from anions to cations, so they compare only between sites with like neighbours, and to about 0.03 electron. A positive imbalance makes Vzz more positive, but uneven p orbitals, which aren't counted, often outweigh it.", "Where the asymmetry is near 1, Vzz's sign and axis say little.", "The remaining notes are on the crystal's structure and ground state.", "Learned potentials relaxed some other structures of this formula and put them higher, and DFT didn't calculate them, so one may still be lower.", "Without a U, the gap in r²SCAN of a compound with moments on an open d shell can be several times too narrow.", "The ground state leaves out spin–orbit coupling, which is strong on Re, and can change or remove the moments, and with them the order and any gap."]}, "run_times": {"this_property": ["Our DFT code, r²SCAN single point with electric field gradients (22 atoms, 128 k-points, spin-polarised, 800 eV cutoff): 1.9 min on 16 vCPUs (AMD EPYC).", "Our DFT code, r²SCAN single point (22 atoms, 128 k-points, spin-polarised): 51 s on 16 vCPUs (AMD EPYC).", "Together these used 44 vCPU-minutes."]}}